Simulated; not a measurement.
{"formula": "BaSO4", "space_group": "Pnma", "property": "the elastic constants, and the bulk, shear and Young's moduli", "method": {"name": "small strains, starting from the crystal as relaxed in r²SCAN+rVV10", "program": "our DFT code", "run_in": "r²SCAN+rVV10", "as_run": ["Our DFT code strained the relaxed crystal, in r²SCAN+rVV10."], "in_general": "The cell is strained slightly along each independent direction, its atoms are relaxed, and the elastic constants are read from the stresses, in the ground state's own method and magnetic order. The moduli are Hill's means for a dense polycrystal at 0 K. They say how a perfect crystal gives at first, and nothing of when it yields or breaks. Our DFT code, VASP or ABINIT gives the forces and stresses, and our own scripts fit the constants to them. Outside our DFT code they also relax the atoms, and they correct VASP's stress for its cutoff."}, "notes": ["Our DFT code strained the relaxed crystal, in r²SCAN+rVV10."], "caution": "Some of these results are doubtful; see the notes after them.", "structure": {"cell": {"a": 8.855, "b": 5.405, "c": 7.125}, "sites": [["Ba", "4c", 0.1837, 0.25, 0.1587], ["S", "4c", 0.0647, 0.25, 0.6909], ["O", "4c", 0.1884, 0.25, 0.5512], ["O", "4c", 0.4146, 0.25, 0.8967], ["O", "8d", 0.0811, 0.0273, 0.8128]], "relaxed_in": "r²SCAN+rVV10", "starting_structure": "a measured one from the Crystallography Open Database"}, "values": {"bulk_modulus_in_GPa": 63, "shear_modulus_in_GPa": 23, "Young's_modulus_in_GPa": 61}, "notes_on_the_results": {"notes": ["Elastic constants in GPa (atoms relaxed under strains of about 1%, x along a and y in the plane of a and b): C₁₁ = 105, C₁₂ = 58.3, C₁₃ = 36.1, C₂₂ = 91.4, C₂₃ = 33.9, C₃₃ = 119, C₄₄ = 8.6, C₅₅ = 31.5, C₆₆ = 29.5.", "A polycrystal, by Hill's mean: bulk modulus 63.3 GPa, shear modulus 22.9 GPa, Young's modulus 61.4 GPa, Poisson's ratio 0.34. The crystal is so anisotropic that the mean is only a rough guide, since Reuss's and Voigt's bounds put the shear modulus between 19.5 and 26.4 GPa."]}, "run_times": {"this_calculation": ["Our DFT code, r²SCAN+rVV10 relaxation in a fixed cell for the elastic constants, 7 runs (24 atoms, 60 k-points): from 37 s to 74 s (both of those: 6 steps) on 16 vCPUs (AMD EPYC), summing to 6.7 min."]}}